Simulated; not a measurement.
{"formula": "ScMgPt2Al2", "space_group": "P-3m1", "property": "orbital make-up of the electronic states", "method": {"name": "r²SCAN, with Löwdin's projections of the states", "program": "our DFT code", "known_error": "In our tests on 61 crystals, our DFT code and VASP agreed within 0.05 eV on a centre and 1 point on a share nine times in ten, but another choice of orbitals often changes a share by 10 to 60% of itself, and typically moves a centre by 0.1 eV, or by 0.3 for an early metal's d and 0.7 for a metal's p."}, "notes": ["Our DFT code projects the states on free atoms' orbitals, made orthogonal by Löwdin's method, and our own script averages over energy, so counts and shares are approximate.", "A shell's centre is the mean energy of the middle 80% of its filled states, over all its element's atoms, and its marks are the means around their 10% and 90% points. Its count includes its share of the bonds, so a formally empty shell has one too.", "Energies are from the Fermi level, and states are counted down to −12 eV, or −17 for Sc 3d and Al 3p. A shell may have gaps between its marks, so its centre is a mean and needn't be a level. Weight in a distant band can pull a mark far out, and the centre too.", "Densities of states are of both spins, and are converged to about 5%, except beside narrow peaks and in dips. Those at the Fermi level are averaged over about 0.1 eV, so beside a steep edge they take in its tail.", "The rest of the states lies in shells that aren't named, such as most elements' outer s, or in no orbital, as between the atoms. Most metals' empty p shells aren't projected on, so their neighbours' counts and shares take in part of that weight.", "The d shell of Sc is wide enough to take in part of the neighbours' states, so its weight in the filled states and at the Fermi level can be too high.", "These states are calculated without spin–orbit coupling, which would split Pt 5d."], "structure": {"cell": {"a": 4.383, "c": 5.995}, "sites": [["Sc", "1a", 0, 0, 0], ["Mg", "1b", 0, 0, 0.5], ["Pt", "2d", "1/3", "2/3", 0.2581], ["Al", "2d", "1/3", "2/3", 0.7215]], "relaxed_in": "r²SCAN", "starting_structure": "a calculated one from the Alexandria database"}, "values": {"filled_shells": {"Sc 3d": {"electrons_per_atom": 1.8, "centre_eV": -2.35, "lower_mark_eV": -5.6, "upper_mark_eV": -0.2}, "Pt 5d": {"electrons_per_atom": 9.1, "centre_eV": -3.87, "lower_mark_eV": -5.3, "upper_mark_eV": -2.4}, "Al 3p": {"electrons_per_atom": 2.5, "centre_eV": -3.43, "lower_mark_eV": -6.7, "upper_mark_eV": -0.5}}, "states_at_the_fermi_level_per_eV_per_atom": 0.44, "mean_states_per_eV_per_atom_in_ranges_from_the_fermi_level": {"−1.5 to 0 eV": 0.41, "−0.3 to 0 eV": 0.46, "0 to 0.3 eV": 0.43, "0 to 1.5 eV": 0.4}, "shares_at_the_fermi_level_percent": {"Al 3p": 37, "Sc 3d": 32, "Pt 5d": 15, "the rest": 16}, "states_at_the_fermi_level_per_eV_per_atom_of_its_element": {"Sc 3d": 0.84, "Pt 5d": 0.2, "Al 3p": 0.49}}, "ground_state": {"method": "r²SCAN", "program": "our DFT code", "energy_above_hull_meV_per_atom": 65, "magnetic_order": "none"}, "notes_on_the_results": {"notes": ["Within 1.5 eV of the Fermi level the density of states, per eV and atom and averaged over about 0.1 eV, is highest (0.47) at −1.30 eV. Within 1.5 eV of the Fermi level it is lowest (0.34) at the upper end of that range."]}, "run_times": {"this_property": ["Our DFT code, r²SCAN single point with density of states (6 atoms, 486 k-points, 3,179-point k-mesh for the density of states): 28 s on 4 vCPUs (Intel Xeon)."]}}